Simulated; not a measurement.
{"formula": "CsPuSF2", "space_group": "Cmcm", "property": "plasma frequency and Fermi velocity", "method": {"name": "r²SCAN", "program": "The DFT code and BoltzTraP2 26.3.1", "known_error": "In our tests on 28 metals, its plasma frequencies missed the measured ones by 13% in the median and were mostly too high, most of all in the magnets Fe and FeSn, at 1.7 and 2.6 times the measured."}, "notes": ["BoltzTraP2 interpolated the bands from 15180 irreducible k-points. The sums over the Fermi surface are at 300 K, without spin–orbit coupling. The plasma frequency is Drude's, unscreened. All electrons are taken to have one mean free path λ, which isn't calculated. Correlations that make electrons heavier are left out.", "In reality an actinide's 5f bands are much changed by spin–orbit coupling and by correlation, which are left out, so these figures are only a rough guide wherever those bands reach the Fermi level.", "These are the figures of the magnetic order that is given, and can change much with that order.", "The remaining notes are on the crystal's structure and ground state.", "A partly filled 5f shell has several states in r²SCAN, and a calculation can end in one that is up to 0.1 eV per atom above the lowest, with another gap and another ranking of the magnetic orders.", "r²SCAN can give a metal moments that are too large, or that the real one lacks, and can choose the wrong order."], "caution": "Some of these results are doubtful; see the notes after them.", "structure": {"cell": {"a": 4.033, "b": 15.185, "c": 8.053}, "sites": [["Cs", "4c", 0, 0.2651, 0.25], ["Pu", "4a", 0, 0, 0], ["S", "4c", 0, 0.5151, 0.25], ["F", "8f", 0, 0.1441, 0.5383]], "relaxed_in": "r²SCAN", "starting_structure": "a calculated one from the Alexandria database"}, "values": {"plasma_frequency_eV": 0.3, "rms_fermi_velocity_1e5_m_per_s": 2.6, "resistivity_times_mean_free_path_1e-16_ohm_m2": null, "lowest_plasma_frequency_eV": 0.01, "highest_plasma_frequency_eV": 0.38, "resistivity_times_mean_free_path_along_best_axis_1e-16_ohm_m2": 924, "resistivity_times_mean_free_path_along_worst_axis_1e-16_ohm_m2": null, "spin_polarisation_of_current_percent": 100}, "ground_state": {"method": "r²SCAN", "program": "dft", "energy_above_hull_meV_per_atom": 38, "magnetic_order": "ferromagnetic", "kind_of_order_is_decided_in_this_method": false}, "notes_on_the_results": {"notes": ["The plasma frequency is 0.38 eV along a, 0.37 along c and 0.01 along b, with a root mean square of 0.30.", "The resistivity times λ is 924 × 10⁻¹⁶ Ω m² along a, 962 along c and over 100000 along b, with a harmonic mean of 1400. A product of over 999 isn't given as a value, since it is only rough, and the k-mesh's noise can make it far too low.", "The mean plasma frequency is 0.30 eV for the majority spin and 0.00 eV for the minority spin, which add in squares. In these sums the two spins have 0.01 and 0.00 states per eV and atom. With one relaxation time, the current's spin polarisation is 100%, in favour of the majority spin.", "A plasma frequency under 0.2 eV may be mostly the k-mesh's noise.", "In this method it has few carriers, whose number rests on a slight overlap of the bands, so these figures are only rough.", "The remaining notes are on the crystal's structure and ground state.", "The ground state's moments on plutonium are the spins alone, without the orbital moments that spin–orbit coupling brings. The real moments on plutonium, and their order, may be quite different, or they may vanish.", "The magnetic order is undecided, since the lowest states are too close to rank with confidence.", "r²SCAN puts the filled 5f levels of plutonium too high and the empty ones too low, which can close a gap, and then makes its magnetic order unreliable. Such salts are usually insulators, so the real crystal may well have a gap.", "Spin–orbit coupling takes the ground state's density of states at the Fermi level from 0.02 to 0.22 per eV per atom."]}, "run_times": {"this_property": ["r²SCAN single point with band energies, 36 runs (10 atoms, 160 k-points, spin-polarised): from 29 s (bands at 66 k-points) to 3.7 min (bands at 1,012 k-points) on 16 vCPUs, summing to 81 min.", "BoltzTraP2, band interpolation and Boltzmann transport, 5 runs (10 atoms, 4 bands): from 2 s (66 irreducible k-points) to 36 s (2,680 irreducible k-points) on 4 vCPUs (AMD EPYC), summing to 47 s.", "BoltzTraP2, band interpolation and Boltzmann transport, 2 runs (10 atoms, 4 bands): 3.3 min (7,325 irreducible k-points) and 15 min (15,180 irreducible k-points) on 32 vCPUs.", "Together these used 32 vCPU-hours."]}}